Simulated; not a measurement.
{"material": "amorphous SiO₂/largely crystalline HfO₂ with an oxide layer of 75% Y and 25% Mg", "family": "dipole layers between amorphous silica and largely crystalline hafnia", "design": {"dopant": "Mg", "codopant": "Y", "share": 75}, "added_cations_1e14_per_cm2": {"Mg": 1.81, "Y": 5.44}, "method": "Learned potentials made this structure. NEP89 quenched the two films, and PET-MAD relaxed them, and then, with every mass set to 25 u, melted the middle of the stack at 5000 K, held it at 3200 K for 4.5 ps, cooled it to 1400 K in 9 ps and then to 100 K, and relaxed it. r²SCAN at 500 eV (PAW, Γ point, dipole correction) then relaxed it for up to 12 steps, towards 0.12 eV/Å. Atoms tagged 0 stayed where the potentials put them, and those tagged 2 moved as one body. The undoped stacks' and crystalline oxides' values were calculated beforehand in the DFT code, with the same PAW files. A threshold shift is the vacuum step of a blank, which is the same stack with a layer of HfO₂, less this stack's.", "check_against_measurements": "This method missed its check: for six elements, differences between mean shifts were 0.32 V off, where 0.25 was allowed and predicting no change gives 0.44. That supports a large change's direction, and not its size. The other quantities are unchecked. Measured with Y alone, in other stacks: −0.14 V for 0.1 nm of its oxide, and −0.22 V for 0.7 nm (Zheng et al., IEEE Transactions on Electron Devices, 2022).", "limits": "There is no silicon channel, gate metal or fixed charge, and the layer was put at the interface by hand. The potentials have no explicit long-range electrostatics. PET-MAD's energies favour large dipoles more than r²SCAN's do, so it probably exaggerates differences between layers. The slab's free faces can set its gap. The melt's height is fixed by an assumed volume for each oxide, which the added thickness mostly repeats.", "note": "This is one small glass. Its step scatters from glass to glass by 0.6 to 1.2 V, depending on the layer, so only the mean of many is a prediction. A state's shares are as the DFT code divides it among the atoms, and another division would give other shares.", "zero_of_the_shifts": "The blank only adds HfO₂ to HfO₂, which should shift nothing, yet its vacuum step lies 0.26 ± 0.05 V from that of the stack with no layer, for an unknown cause. So the zero of these shifts is unsure by about that much, and those from the blank were mostly more negative than the measured ones.", "threshold_shift_of_all_cells_V": {"mean": -0.417, "standard_error": 0.074, "cells": 127, "mean_from_the_stack_with_no_layer": -0.151}, "r2SCAN": {"vacuum_step_hafnia_less_silica_eV": -1.39, "slab_gap_eV": 3.986, "highest_filled_state_shares": {"O": 0.95, "Si": 0.03, "Hf": 0.0, "Y": 0.01, "Mg": 0.01}, "lowest_empty_state_shares": {"O": 0.42, "Si": 0.0, "Hf": 0.56, "Y": 0.02, "Mg": 0.0}, "threshold_shift_V": 0.1, "largest_force_left_eV_per_angstrom": 0.904, "dopants": {"Mg": {"effective_coordination_number": 3.28, "oxygen_bond_angstrom": 1.959, "share_of_its_oxygens_on_Si": 1.0, "share_of_its_oxygens_on_Hf": 0.0}, "Y": {"effective_coordination_number": 5.0, "oxygen_bond_angstrom": 2.267, "share_of_its_oxygens_on_Si": 0.52, "share_of_its_oxygens_on_Hf": 0.48}}, "Si_O_Si_bridges": 40, "oxygens_on_one_Si": 16, "O_O_bonds": 0}, "structure_from_the_learned_potentials": {"cell_angstrom": [10.5, 10.5, 29.0], "elements": "O O O Si O Si Si Si Si O O O Si O O Si O O Si O Si O O Si O Si O Si O Si O O O O O Si O O Si O Si O O O O O O Si O O O O O O O Si O Si Si Si Si O Si O O O O O Si O O O O Hf O Hf Hf O O O O O O O O O Hf Hf O O O Hf O Hf O O O O Hf O Hf O O O Hf O Hf Hf O O O O Hf Hf Hf O Hf Hf O Hf O O O Hf Hf Hf O O O Hf O Hf O O O O O O O O Hf O O O O O O O Y O Mg O O Y O Y O Mg Y Y Y O O", "tags": "1010011110010111110000110000100011111101010100100001000111101011010101002212212212222111212111222221221121112122122111121111221212211121211112221111111111111111111", "positions_angstrom": [[0.934, 7.63, 13.436], [8.64, 5.703, 7.659], [2.156, 9.759, 9.154], [5.654, 4.928, 6.849], [6.681, 10.021, 8.958], [5.978, 0.952, 9.259], [10.198, 3.583, 13.834], [1.76, 8.508, 12.361], [1.507, 4.767, 9.378], [6.353, 4.644, 8.296], [8.553, 8.902, 7.541], [2.678, 5.092, 10.443], [1.719, 0.686, 8.64], [9.487, 4.207, 12.453], [1.391, 10.062, 12.372], [8.423, 0.845, 10.697], [4.675, 0.943, 10.115], [2.838, 5.339, 13.305], [2.967, 1.622, 6.071], [2.766, 3.223, 5.76], [8.082, 9.222, 9.038], [2.188, 3.916, 8.129], [7.981, 8.166, 10.309], [3.514, 5.015, 11.877], [8.873, 7.211, 5.512], [7.969, 4.474, 8.506], [9.904, 9.843, 5.5], [2.728, 4.519, 6.713], [10.362, 4.881, 14.787], [0.227, 0.651, 6.041], [0.451, 7.987, 6.881], [4.494, 1.259, 5.577], [9.279, 3.162, 18.006], [9.123, 10.378, 9.601], [8.333, 4.333, 10.064], [2.668, 8.315, 9.536], [1.698, 1.61, 9.992], [8.022, 7.916, 13.158], [8.563, 2.838, 6.118], [3.855, 3.426, 12.0], [8.208, 5.837, 6.088], [7.194, 1.702, 10.11], [2.876, 1.287, 7.665], [5.919, 8.578, 11.945], [8.455, 3.114, 7.732], [5.592, 3.574, 5.984], [0.242, 9.622, 15.474], [9.53, 8.482, 6.327], [0.432, 0.506, 7.656], [6.58, 5.996, 6.041], [1.726, 0.815, 5.379], [1.72, 7.862, 10.803], [4.114, 5.325, 6.975], [0.811, 6.047, 8.668], [7.326, 1.817, 5.702], [7.517, 8.715, 11.807], [8.402, 7.871, 15.792], [4.551, 7.794, 11.625], [1.626, 9.937, 16.196], [1.43, 6.865, 7.416], [9.509, 3.67, 10.96], [1.761, 5.754, 6.264], [7.312, 8.276, 14.633], [0.368, 3.954, 10.155], [8.563, 4.352, 5.432], [3.42, 8.248, 12.726], [5.712, 1.647, 7.816], [4.174, 8.206, 10.109], [5.797, 2.002, 6.245], [9.513, 1.984, 11.164], [2.737, 7.598, 8.046], [9.898, 2.016, 5.737], [8.226, 3.073, 21.808], [9.7, 10.072, 23.192], [4.326, 1.349, 19.652], [9.702, 3.072, 23.193], [1.863, 8.322, 22.089], [6.876, 8.315, 19.91], [0.496, 4.82, 23.56], [2.976, 6.572, 21.805], [6.78, 3.324, 18.065], [5.697, 6.574, 21.611], [8.555, 1.323, 23.621], [3.304, 4.822, 23.619], [8.224, 6.575, 21.809], [1.087, 2.792, 13.315], [5.36, 3.112, 19.509], [2.878, 8.248, 18.231], [0.495, 8.322, 23.563], [7.207, 9.906, 14.629], [5.696, 10.072, 21.612], [5.436, 10.015, 19.452], [2.71, 4.877, 16.002], [0.252, 6.584, 19.481], [0.449, 3.071, 21.605], [5.744, 1.322, 23.568], [2.978, 3.072, 21.804], [8.555, 8.324, 23.621], [4.45, 3.071, 23.195], [6.833, 1.256, 19.846], [7.113, 1.323, 22.096], [3.302, 1.323, 23.618], [4.299, 4.833, 19.532], [5.073, 4.574, 14.823], [7.114, 4.823, 22.095], [4.018, 10.108, 17.866], [5.454, 6.575, 19.446], [0.103, 10.087, 19.486], [0.447, 10.071, 21.606], [6.827, 4.876, 20.025], [0.447, 6.572, 21.606], [8.556, 4.825, 23.62], [8.081, 8.239, 18.094], [7.111, 8.323, 22.098], [1.865, 4.82, 22.089], [9.12, 10.213, 17.839], [2.803, 4.862, 17.983], [2.848, 1.415, 18.155], [9.579, 4.86, 19.893], [4.447, 10.072, 23.196], [1.595, 8.314, 19.923], [6.87, 6.497, 18.005], [1.592, 4.874, 19.88], [8.179, 4.894, 18.485], [1.864, 1.322, 22.089], [9.7, 6.572, 23.192], [9.545, 8.336, 19.563], [5.744, 4.821, 23.565], [9.615, 1.349, 19.758], [4.447, 6.571, 23.195], [5.699, 3.071, 21.611], [8.111, 1.488, 18.3], [4.166, 3.003, 17.692], [6.526, 9.616, 17.758], [3.302, 8.322, 23.617], [4.311, 8.302, 19.706], [0.495, 1.323, 23.56], [4.686, 1.623, 15.088], [1.546, 6.628, 17.903], [1.622, 1.26, 19.852], [0.254, 3.111, 19.504], [2.975, 10.072, 21.805], [8.224, 10.073, 21.808], [5.743, 8.322, 23.57], [4.103, 6.648, 17.736], [2.254, 0.928, 16.14], [1.398, 9.89, 17.893], [8.004, 10.298, 11.899], [8.983, 0.475, 15.257], [4.703, 6.16, 11.727], [3.49, 2.312, 10.441], [7.326, 1.343, 16.434], [9.387, 6.467, 17.867], [5.912, 3.059, 16.002], [1.615, 3.102, 18.016], [5.341, 10.191, 15.854], [5.775, 7.877, 14.992], [0.926, 1.313, 11.838], [3.09, 3.285, 14.342], [0.012, 6.967, 15.19], [4.006, 6.401, 14.95], [2.67, 8.65, 16.069], [9.264, 2.406, 14.449]]}, "structure_after_r2SCAN": {"cell_angstrom": [10.5, 10.5, 29.0], "elements": "O O O Si O Si Si Si Si O O O Si O O Si O O Si O Si O O Si O Si O Si O Si O O O O O Si O O Si O Si O O O O O O Si O O O O O O O Si O Si Si Si Si O Si O O O O O Si O O O O Hf O Hf Hf O O O O O O O O O Hf Hf O O O Hf O Hf O O O O Hf O Hf O O O Hf O Hf Hf O O O O Hf Hf Hf O Hf Hf O Hf O O O Hf Hf Hf O O O Hf O Hf O O O O O O O O Hf O O O O O O O Y O Mg O O Y O Y O Mg Y Y Y O O", "tags": "1010011110010111110000110000100011111101010100100001000111101011010101002212212212222111212111222221221121112122122111121111221212211121211112221111111111111111111", "positions_angstrom": [[1.215, 7.682, 13.57], [8.64, 5.703, 7.659], [2.114, 9.746, 9.153], [5.654, 4.928, 6.849], [6.681, 10.021, 8.958], [5.98, 0.949, 9.254], [9.995, 3.57, 13.747], [1.907, 8.517, 12.369], [1.549, 4.794, 9.357], [6.353, 4.644, 8.296], [8.553, 8.902, 7.541], [2.801, 5.181, 10.278], [1.719, 0.686, 8.64], [9.447, 4.344, 12.366], [1.604, 10.073, 12.287], [8.461, 0.893, 10.631], [4.686, 0.915, 10.118], [2.775, 5.403, 13.042], [2.967, 1.622, 6.071], [2.766, 3.223, 5.76], [8.082, 9.222, 9.038], [2.188, 3.916, 8.129], [8.084, 8.153, 10.266], [3.585, 5.058, 11.712], [8.873, 7.211, 5.512], [7.969, 4.474, 8.506], [9.904, 9.843, 5.5], [2.728, 4.519, 6.713], [10.064, 4.759, 14.837], [0.227, 0.651, 6.041], [0.451, 7.987, 6.881], [4.494, 1.259, 5.577], [9.205, 3.558, 17.454], [9.123, 10.417, 9.534], [8.375, 4.359, 10.041], [2.676, 8.319, 9.525], [1.688, 1.604, 9.989], [8.082, 7.949, 13.052], [8.563, 2.838, 6.118], [3.917, 3.477, 11.872], [8.208, 5.837, 6.088], [7.193, 1.721, 10.094], [2.876, 1.287, 7.665], [6.01, 8.641, 11.769], [8.455, 3.114, 7.732], [5.592, 3.574, 5.984], [0.343, 10.415, 14.852], [9.53, 8.482, 6.327], [0.432, 0.506, 7.656], [6.58, 5.996, 6.041], [1.726, 0.815, 5.379], [1.799, 7.831, 10.834], [4.114, 5.325, 6.975], [0.811, 6.047, 8.668], [7.326, 1.817, 5.702], [7.607, 8.752, 11.725], [8.4, 8.48, 15.55], [4.668, 7.819, 11.496], [1.706, 10.527, 15.626], [1.43, 6.865, 7.416], [9.562, 3.714, 10.919], [1.761, 5.754, 6.264], [7.229, 8.43, 14.407], [0.466, 3.984, 10.208], [8.563, 4.352, 5.432], [3.587, 8.251, 12.663], [5.712, 1.647, 7.816], [4.209, 8.25, 10.021], [5.797, 2.002, 6.245], [9.537, 2.034, 11.121], [2.737, 7.598, 8.046], [9.898, 2.016, 5.737], [8.179, 3.502, 21.249], [9.653, 10.502, 22.633], [4.293, 1.817, 19.182], [9.655, 3.502, 22.633], [1.816, 8.751, 21.53], [6.821, 8.741, 19.409], [0.449, 5.25, 23.001], [2.929, 7.001, 21.246], [6.7, 3.752, 17.309], [5.65, 7.003, 21.052], [8.508, 1.753, 23.062], [3.257, 5.252, 23.06], [8.177, 7.005, 21.249], [0.88, 2.772, 13.342], [5.352, 3.563, 18.89], [2.838, 8.729, 17.699], [0.448, 8.752, 23.004], [6.914, 10.02, 14.194], [5.649, 10.502, 21.052], [5.401, 10.428, 18.945], [2.334, 5.443, 15.622], [0.172, 7.019, 18.929], [0.402, 3.501, 21.045], [5.697, 1.751, 23.008], [2.931, 3.502, 21.245], [8.508, 8.754, 23.062], [4.403, 3.5, 22.636], [6.782, 1.714, 19.27], [7.066, 1.753, 21.537], [3.256, 1.752, 23.059], [4.285, 5.277, 19.065], [4.937, 4.784, 14.665], [7.068, 5.253, 21.535], [3.966, 10.584, 17.461], [5.391, 7.016, 18.908], [0.054, 10.513, 18.921], [0.4, 10.5, 21.046], [6.79, 5.211, 19.444], [0.4, 7.002, 21.047], [8.509, 5.254, 23.061], [8.017, 8.645, 17.556], [7.064, 8.753, 21.539], [1.818, 5.25, 21.53], [9.062, 10.638, 17.294], [2.762, 5.231, 17.574], [2.803, 1.849, 17.757], [9.516, 5.275, 19.325], [4.4, 10.501, 22.636], [1.541, 8.797, 19.36], [6.835, 6.912, 17.508], [1.551, 5.347, 19.306], [8.099, 5.281, 17.894], [1.817, 1.752, 21.529], [9.653, 7.002, 22.633], [9.504, 8.745, 18.996], [5.697, 5.251, 23.006], [9.54, 1.758, 19.212], [4.4, 7.0, 22.636], [5.652, 3.501, 21.051], [8.044, 1.923, 17.738], [3.961, 3.487, 17.287], [6.402, 9.896, 17.255], [3.255, 8.752, 23.058], [4.251, 8.726, 19.188], [0.448, 1.753, 23.001], [4.904, 2.053, 14.505], [1.418, 7.211, 17.329], [1.544, 1.671, 19.368], [0.137, 3.52, 18.967], [2.928, 10.502, 21.246], [8.177, 10.503, 21.249], [5.696, 8.752, 23.011], [3.989, 7.057, 17.254], [2.51, 1.46, 15.627], [1.38, 10.466, 17.314], [8.129, 10.33, 11.848], [8.787, 0.45, 14.913], [4.812, 6.187, 11.627], [3.492, 2.27, 10.423], [7.112, 1.523, 15.993], [9.375, 6.784, 17.273], [6.487, 3.359, 14.939], [1.489, 3.493, 17.512], [5.185, 10.654, 15.412], [5.83, 7.775, 14.749], [0.944, 1.298, 11.869], [3.144, 3.463, 14.28], [0.351, 6.656, 15.253], [3.916, 6.689, 14.56], [2.799, 9.277, 15.571], [8.754, 2.542, 14.142]]}, "run_times": ["melt and quench of 2 cells with the learned potential PET-MAD, 64 runs (163 atoms): 2,088 to 6,359 s each on 4 vCPUs (AMD EPYC, Intel Xeon).", "r²SCAN relaxation, 127 runs (163 atoms): 118 to 863 s each on 16 vCPUs (AMD EPYC, Intel Xeon).", "HSE06 single point, 4 runs (163 atoms): 732 to 803 s each on 16 vCPUs (AMD EPYC, Intel Xeon)."]}